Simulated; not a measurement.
{"formula": "GeO2", "space_group": "C2/c", "property": "orbital make-up of the electronic states", "method": {"name": "r²SCAN, with Löwdin's projections of the states", "program": "our DFT code", "known_error": "In our tests on 61 crystals, our DFT code and VASP agreed within 0.05 eV on a centre and 1 point on a share nine times in ten, but another choice of orbitals often changes a share by 10 to 60% of itself, and typically moves a centre by 0.1 eV, or by 0.3 for an early metal's d and 0.7 for a metal's p."}, "notes": ["Our DFT code projects the states on free atoms' orbitals, made orthogonal by Löwdin's method, and our own script averages over energy, so counts and shares are approximate.", "A shell's centre is the mean energy of the middle 80% of its filled states, over all its element's atoms, and its marks are the means around their 10% and 90% points. Its count includes its share of the bonds, so a formally empty shell has one too.", "What a shell has below the lowest energy that is counted, as in the 2s bands of N, O and F, is left out, so its count can be short.", "Energies are from the valence-band top, and states are counted down to −12 eV, or −17 for Ge 4s. A shell may have gaps between its marks, so its centre is a mean and needn't be a level. Weight in a distant band can pull a mark far out, and the centre too.", "The shares of the highest filled and the lowest empty state are means over any states that are degenerate with them. Those within 0.3 eV can differ, since a flatter band nearby can outweigh that state.", "The rest of the states lies in shells that aren't named, such as most elements' outer s, or in no orbital, as between the atoms.", "The remaining notes are on the crystal's structure and ground state.", "The gap in r²SCAN is typically 20 to 30% too narrow, by our tests."], "structure": {"cell": {"a": 11.933, "b": 8.249, "c": 5.044, "beta": 112.31}, "sites": [["Ge", "8f", 0.1391, 0.1152, 0.8149], ["O", "4c", 0.25, 0.25, 0], ["O", "4e", 0, 0.7911, 0.25], ["O", "8f", 0.1525, 0.0711, 0.4895]], "relaxed_in": "r²SCAN", "starting_structure": "a calculated one from the Alexandria database"}, "values": {"filled_shells": {"Ge 4s": {"electrons_per_atom": 0.5, "centre_eV": -7.35, "lower_mark_eV": -8.9, "upper_mark_eV": -4.6}, "Ge 4p": {"electrons_per_atom": 0.9, "centre_eV": -3.81, "lower_mark_eV": -6.1, "upper_mark_eV": -1.5}, "O 2p": {"electrons_per_atom": 5.0, "centre_eV": -1.91, "lower_mark_eV": -5.9, "upper_mark_eV": -0.3}}, "shares_within_0.3_eV_of_the_valence_band_top_percent": {"O 2p": 99, "the rest": 1}, "shares_within_0.3_eV_of_the_conduction_band_bottom_percent": {"Ge 4s": 59, "O 2p": 16, "Ge 4p": 3, "the rest": 23}, "shares_of_the_highest_filled_state_percent": {"O 2p": 99, "the rest": 1}, "shares_of_the_lowest_empty_state_percent": {"Ge 4s": 62, "O 2p": 15, "Ge 4p": 1, "the rest": 23}}, "ground_state": {"method": "r²SCAN", "program": "our DFT code", "energy_above_hull_meV_per_atom": 114, "magnetic_order": "none"}, "notes_on_the_results": {"notes": ["The remaining notes are on the crystal's structure and ground state.", "The crystal lies 114 meV per atom above another structure of this formula, one from the Materials Project in space group P4_2/mnm."]}, "run_times": {"this_property": ["Our DFT code, r²SCAN single point with density of states (12 atoms, 96 k-points, 972-point k-mesh for the density of states): 23 s on 16 vCPUs (AMD EPYC)."]}}